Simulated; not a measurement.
{"formula": "CaAlPO", "space_group": "Pmc2_1", "property": "refractive index and optical absorption", "method": {"name": "r²SCAN by independent particles, moved to HSE06's gap, without excitons, local fields, phonons or spin–orbit coupling", "program": "dft", "known_error": "In our tests on 54 crystals with direct gaps over 1.2 eV, it missed the refractive index measured below the gap by 3% on average, while Abbe numbers were about a quarter too high, and absorption near the edge was often only half the measured."}, "notes": ["The onsets share the error of HSE06's gap. In our tests on 150 semiconductors to which it gave 1 to 4 eV, HSE06 missed the measured gap by 0.3 eV on average, and was up to about 1 eV too narrow in ionic ones.", "Coordinates of k are in the reciprocal axes of the conventional cell.", "The remaining notes are on the crystal's structure and ground state.", "The gap in r²SCAN is typically 20 to 30% too narrow, by our tests."], "values": {"refractive_index_at_long_wavelengths": 2.23, "electronic_permittivity": 4.98, "refractive_index_at_589_nm": 2.36, "refractive_index_at_589_nm_by_polarisation": {"along a": 2.46, "along b": 2.31, "along c": 2.3}, "birefringence_at_long_wavelengths": 0.122, "birefringence_at_589_nm": 0.158, "abbe_number": 13, "onset_of_direct_absorption_at_1_per_μm_eV": 3.29, "onset_above_band_gap_eV": 0.35, "onset_of_direct_absorption_at_10_per_μm_eV": 3.8, "direct_absorption_at_589_nm_per_μm": 0, "efficiency_of_an_ideal_solar_cell_0.5_μm_thick_by_direct_absorption_percent": 2.0}, "structure": {"cell": {"a": 3.979, "b": 6.786, "c": 5.634}, "sites": [["Ca", "2a", 0, 0.2122, 0], ["Al", "2b", 0.5, 0.3822, 0.4027], ["P", "2a", 0, 0.2164, 0.5012], ["O", "2b", 0.5, 0.3919, 0.0744]], "relaxed_in": "r²SCAN", "starting_structure": "a calculated one from the Open Quantum Materials Database"}, "ground_state": {"method": "r²SCAN", "program": "dft", "energy_above_hull_meV_per_atom": 69, "magnetic_order": "none"}, "notes_on_the_results": {"notes": ["Every transition is moved up by 0.59 eV, which makes the least direct gap 3.21 eV, as in HSE06. The band gap in HSE06 is 2.94 eV, and without phonons nothing is absorbed between the two.", "The transition across r²SCAN's least direct gap, at a point near k = (0.5, 0.16, 0), is forbidden or nearly so: its Kane energy 2|p|²/m is under 0.01 eV. The first transition at that point whose mean Kane energy is 1 eV or more lies 0.33 eV higher.", "Some polarisation reaches 1 per μm at 3.26 eV, and at 3.45 eV all of them do, a spread of 0.18 eV. By axis, it is first reached at 3.45 eV along a, 3.26 eV along b and 3.44 eV along c.", "Up to 10 eV, the mean ε₂, smoothed by 0.1 eV, has peaks of 7.8 at 5.1 eV and 7.9 at 6.1 eV.", "Sunlight (AM1.5G) offers 2.2 mA/cm² above the band gap of 2.94 eV, of which a film 500 nm thick on a mirror, with no reflection at its front, absorbs 0.8 by direct transitions. With only the radiative loss of a perfect absorber with that gap, a film's efficiency would be 2.0%."]}, "run_times": {"this_property": ["HSE06 single point with band energies (8 atoms, 64 k-points, bands at 4 k-points): 12 s on 16 vCPUs (AMD EPYC).", "r²SCAN single point with independent-particle optics (8 atoms, 120 k-points, 60-point k-mesh for the optics, 65 bands, k·p interpolation between the k-points): 31 s on 4 vCPUs (AMD EPYC).", "r²SCAN single point with independent-particle optics (8 atoms, 120 k-points, 1 k-point for the optics, 25 empty bands): 10 s on 4 vCPUs (AMD EPYC).", "Together these used 5.9 vCPU-minutes."]}}